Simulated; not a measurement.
{"formula": "Ba2Sn2Sb2P", "space_group": "C2/m", "property": "optical response and colour of a metal", "method": {"name": "r²SCAN+rVV10", "program": "dft", "known_error": "In our tests on 21 metals, its reflectance near 633 nm missed the measured one by 4 percentage points in the median, but by 19 to 28 in copper, TiN and AuAl₂, and in an earlier test by 38 in VN."}, "notes": ["The spectrum is that of independent particles, without local fields or spin–orbit coupling. The free electrons' damping isn't calculated, but taken as 0.1 eV. The transitions between bands are smeared by 0.1 eV, and their lifetimes, which would smooth peaks and dips, are left out.", "A reflectance is a flat surface's at normal incidence, and the colour is that of its mirror reflection in daylight. They and ε are means over polarisations. The film is free-standing and has that mean ε, and the sunlight is AM1.5G. The sphere is far smaller than the wavelength, and a value for a range is a mean over photon energy.", "The lowest plasmon is taken as the first energy at which ε₁ rises through zero with an ε₂ under 2, or under 5 if that zero is sharp. The strongest peak of energy loss can lie far higher. Over 8 eV ε₁ often grazes zero, so the plasmon can be many eV wide, and another zero could have counted. Its energy hasn't been tested against measurement."], "values": {"unscreened_plasma_energy_of_free_electrons_eV": 2.17, "least_unscreened_plasma_energy_over_polarisations_eV": 1.51, "polarisation_of_plasmon_and_onset": "in the direction in which the crystal conducts best", "lowest_plasmon_eV": 11.44, "interband_onset_eV": null, "reflectance_percent": {"450 nm": 50, "550 nm": 41, "633 nm": 41, "650 nm": 41}, "permittivity_at_633_nm": {"ε1": 9.5, "ε2": 13}, "interband_ε2": {"0.5 eV": 14, "0.75 eV": 8.9, "1 eV": 13, "1.25 eV": 11, "1.5 eV": 14, "2 eV": 13, "3 eV": 17, "5 eV": 7.1}, "colour_CIELAB": {"L*": 71, "a*": 1, "b*": -8, "C*": 8}, "sunlight_absorbed_by_an_opaque_piece_percent": 57, "daylight_through_a_10_nm_film_percent": 31, "width_of_hyperbolic_range_eV": 0.0, "absorption_of_a_small_sphere_in_water_um2_per_um3": {"400 to 700 nm": 10, "700 to 1350 nm": 4.3}, "mean_interband_ε2_from_800_to_2500_nm": 12}, "structure": {"cell": {"a": 13.092, "b": 4.237, "c": 9.517, "beta": 119.26}, "sites": [["Ba", "4i", 0.4569, 0, 0.7184], ["Sn", "4i", 0.2255, 0, 0.1176], ["Sb", "4i", 0.1662, 0, 0.6465], ["P", "2a", 0, 0, 0]], "relaxed_in": "r²SCAN+rVV10", "starting_structure": "a calculated one from the Alexandria database"}, "ground_state": {"method": "r²SCAN+rVV10", "program": "dft", "energy_above_hull_meV_per_atom": 60, "magnetic_order": "none"}, "notes_on_the_results": {"notes": ["The free electrons' plasma energy is 2.17 eV (2.7 along b, 2.1 nearly perpendicular to the bc plane and 1.5 at 3° from c). The plasmon is given for light polarised in the direction in which the crystal conducts best. That polarisation's ε₁ first rises through zero at 0.71 eV, but with an ε₂ of 13 that is too damped to count as a plasmon. The lowest zero that is sharp, or has little loss, is the plasmon at 11.44 eV.", "Up to 8 eV, the mean ε₂ of the transitions between bands has local peaks of 15 at 0.4 eV, 15 at 1.6 eV and 20 at 2.7 eV. For light polarised in the direction in which the crystal conducts best, the ε₂ of the transitions between bands is already over 1 at 0.3 eV, the lowest energy that is looked at, so no onset is given. A clear window, in which it stays under 1 just above the plasmon, is looked for only where the plasmon lies under 5 eV.", "At 633 nm, by axis, ε is 3.4 + 16i nearly perpendicular to the bc plane, 10 + 6.0i at 4° from c and 15 + 16i along b. Depending on the polarisation, the reflectance runs from 32 to 47%, a contrast of 15 points.", "The absorption of a small sphere of it in water has no strong, clear peak between 0.5 and 5 eV, but rises to 73 μm² per μm³ by 5 eV. The sphere's plasmon needs ε₁ near −3.5 and a small ε₂.", "From 2.90 eV to 4.63 eV, ε₁ is negative for one polarisation and positive for another, and that is the widest of several such stretches. But to count as hyperbolic it has to be larger in size than ε₂ in both, and no such range is 0.05 eV wide. Within that stretch it comes nearest at 3.26 eV, where ε is −6.6 + 19i nearly perpendicular to the ab plane and 4.6 + 13i at 10° from a."]}, "run_times": {"this_property": ["r²SCAN+rVV10 single point with independent-particle optics (7 atoms, 288 k-points, 114 bands, k·p interpolation between the k-points): 43 s on 16 vCPUs (AMD EPYC)."]}}